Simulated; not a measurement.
{"formula": "V2B3", "space_group": "Cmcm", "property": "dilute substitutional solute", "of": {"solute": "Si"}, "method": {"name": "r²SCAN supercell, relaxed in a fixed cell and corrected for its strain", "program": "dft", "known_error": "In pure non-magnetic metals, plain r²SCAN missed 22 measured heats of solution by 0.13 eV on average and up to 0.5, 32 changes of volume by 0.6 Å³ and up to 3.8, with transition metals' the worst, and 18 bindings with a vacancy by 0.07 eV and up to 0.2, and all three heats at saturation were 0.3 to 0.7 eV too high; no compound was checked."}, "notes": ["One atom of Si took the place of one of V or B in a supercell of 100 atoms that repeats every 9.4 Å, and the atoms were relaxed in the fixed cell. Each of five unlike sites was calculated.", "An element's sites are numbered in the order in which the structure lists them."], "structure": {"cell": {"a": 3.022, "b": 18.337, "c": 2.97}, "sites": [["V", "4c", 0, 0.0706, 0.25], ["V", "4c", 0, 0.7949, 0.25], ["B", "4c", 0, 0.3823, 0.25], ["B", "4c", 0, 0.4764, 0.25], ["B", "4c", 0, 0.669, 0.25]], "relaxed_in": "r²SCAN", "starting_structure": "a measured one from the Crystallography Open Database"}, "values": {"replaces": "V", "site": ["V", "4c", 0, 0.7949, 0.25], "heat_of_solution_from_its_element_eV": 1.99, "chemical_potential_of_the_replaced_atom_for_that_heat_from_its_element_eV": -1.53, "heat_of_solution_at_saturation_eV": 1.99, "change_of_volume_Å3_per_solute_atom": -1.0}, "ground_state": {"method": "r²SCAN", "program": "dft", "energy_above_hull_meV_per_atom": 2, "magnetic_order": "none"}, "notes_on_the_results": {"notes": ["Its heat of solution on V2 is 1.99 eV, counted from Si (space group Fd-3m). That is for the growth of the host that favours the solute most, with a chemical potential, counted from the element at 0 K, of −1.53 eV for V, in equilibrium with solid VB₂ from the Materials Project and solid V₃B₄ from our own calculations. The heat would be 2.09 eV on B3, 3.04 eV on B1, 3.28 eV on B2 and 3.96 eV on V1, in the growth that favours each. None of the compounds of Si that were calculated would form first in that growth, so the heat at saturation is the same. The higher the heat at saturation, the less dissolves.", "With the Si on V2, relaxing moves the nearest atoms: 7 B by under 0.01 Å on average. The Si ends 0.16 Å off the site, and as nearest neighbours has 7 B at 2.19 to 2.31 Å and 4 V at 2.59 Å. By the cell's stress and the host's bulk modulus, each atom of Si would shrink the crystal by 1.0 Å³, or 12% of a mean atom's volume. This state has no moments, and no run started with one on the solute.", "On B3 the Si would change the volume by +8.2 Å³, and has 2 B at 1.94 Å and 5 V at 2.29 Å. On B1 it would change the volume by +8.8 Å³, and has 3 B at 1.89 to 1.92 Å. On B2 it would change the volume by +9.1 Å³, and has 3 B at 1.88 Å. On V1 it would change the volume by +0.5 Å³, and has 12 B at 2.21 to 2.45 Å.", "No site between the atoms was calculated. Each cell was relaxed again after the Si had been pushed 0.3 Å off its place, so that no symmetry could hold it. That gained no more than 0.02 eV. A lower form may still have been missed. Zero-point motion and the entropy of vibrations are left out."]}, "run_times": {"this_property": ["Choice of a supercell: 3 s on 16 vCPUs (AMD EPYC).", "r²SCAN single point, 13 runs: from 25 s (10 atoms, 1,800 k-points) to 5.1 min (100 atoms, 180 k-points) on 16 vCPUs (AMD EPYC), summing to 30 min.", "r²SCAN relaxation in a fixed cell, 15 runs (100 atoms, 18 k-points): from 46 s (4 steps) to 73 s (5 steps) on 16 vCPUs (AMD EPYC), summing to 15 min.", "Together these used 12 vCPU-hours.", "Its runs, timed or not, include those on the perfect crystal, but not any shared ones behind its elements' energies and its competing phases."]}}